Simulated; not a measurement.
{"formula": "Hf6Co7Ga16", "space_group": "Fm-3m", "property": "orbital make-up of the electronic states", "method": {"name": "r²SCAN, with Löwdin's projections of the states", "program": "our DFT code", "known_error": "In our tests on 61 crystals, our DFT code and VASP agreed within 0.05 eV on a centre and 1 point on a share nine times in ten, but another choice of orbitals often changes a share by 10 to 60% of itself, and typically moves a centre by 0.1 eV, or by 0.3 for an early metal's d and 0.7 for a metal's p."}, "notes": ["Our DFT code projects the states on free atoms' orbitals, made orthogonal by Löwdin's method, and our own script averages over energy, so counts and shares are approximate.", "A shell's centre is the mean energy of the middle 80% of its filled states, over all its element's atoms, and its marks are the means around their 10% and 90% points. Its count includes its share of the bonds, so a formally empty shell has one too.", "Energies are from the Fermi level, and states are counted down to −12 eV, or −17 for Hf 5d, Ga 4s and Ga 4p. A shell may have gaps between its marks, so its centre is a mean and needn't be a level. Weight in a distant band can pull a mark far out, and the centre too.", "Densities of states are of both spins, and are converged to about 5%, except beside narrow peaks and in dips. Those at the Fermi level are averaged over about 0.1 eV, so beside a steep edge they take in its tail.", "The rest of the states lies in shells that aren't named, such as most elements' outer s, or in no orbital, as between the atoms. Most metals' empty p shells aren't projected on, so their neighbours' counts and shares take in part of that weight.", "These states are calculated without spin–orbit coupling, which would split Hf 5d.", "The remaining notes are on the crystal's structure and ground state.", "r²SCAN puts the magnetic metals Cr, Fe and Co too low in energy beside many of their compounds, so one that has been made can seem unstable, most of all where that element is among its competing phases.", "r²SCAN can give a metal moments that are too large, or that the real one lacks, and can choose the wrong order."], "structure": {"cell": {"a": 11.92}, "sites": [["Hf", "24e", 0.3011, 0, 0], ["Co", "4a", 0, 0, 0], ["Co", "24d", 0, 0.25, 0.25], ["Ga", "32f", 0.1211, 0.1211, 0.1211], ["Ga", "32f", 0.3402, 0.3402, 0.3402]], "relaxed_in": "r²SCAN", "starting_structure": "a calculated one from the Materials Project"}, "values": {"filled_shells": {"Hf 5d": {"electrons_per_atom": 3.2, "centre_eV": -2.48, "lower_mark_eV": -6.7, "upper_mark_eV": -0.4}, "Co 3d": {"electrons_per_atom": 8.0, "centre_eV": -1.83, "lower_mark_eV": -3.6, "upper_mark_eV": -0.7}, "Ga 4s": {"electrons_per_atom": 1.0, "centre_eV": -7.37, "lower_mark_eV": -10.8, "upper_mark_eV": -3.4}, "Ga 4p": {"electrons_per_atom": 2.3, "centre_eV": -4.12, "lower_mark_eV": -9.0, "upper_mark_eV": -1.1}}, "states_at_the_fermi_level_per_eV_per_atom": 0.6, "mean_states_per_eV_per_atom_in_ranges_from_the_fermi_level": {"−1.5 to 0 eV": 0.83, "−0.3 to 0 eV": 0.54, "0 to 0.3 eV": 0.57, "0 to 1.5 eV": 0.43}, "shares_at_the_fermi_level_percent": {"Co 3d": 48, "Hf 5d": 28, "Ga 4p": 17, "Ga 4s": 3, "the rest": 4}, "states_at_the_fermi_level_per_eV_per_atom_of_its_element": {"Hf 5d": 0.81, "Co 3d": 1.21, "Ga 4s": 0.032, "Ga 4p": 0.19}}, "ground_state": {"method": "r²SCAN", "program": "our DFT code", "energy_above_hull_meV_per_atom": 60, "magnetic_order": "ferrimagnetic"}, "notes_on_the_results": {"notes": ["Within 1.5 eV of the Fermi level the density of states, per eV and atom and averaged over about 0.1 eV, is highest (1.43) at −1.40 eV. It stays above half of that from −2.58 to −0.78 eV, which reaches beyond those 1.5 eV. Within 1.5 eV of the Fermi level it is lowest (0.19) at +0.80 eV."]}, "run_times": {"this_property": ["Our DFT code, r²SCAN single point with density of states (29 atoms, 5×5×5 k-mesh, 10×10×10 k-mesh for the density of states, spin-polarised): 2.0 min on 16 vCPUs (AMD EPYC)."]}}